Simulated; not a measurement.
{"formula": "CeFe4P12", "space_group": "Im-3", "property": "the elastic constants, and the bulk, shear and Young's moduli", "method": {"name": "small strains, starting from the crystal as relaxed in PBE+U (U = 3.5 eV on Fe)", "program": "our DFT code", "run_in": "PBE+U", "as_run": ["Our DFT code strained the relaxed crystal, in PBE+U."], "in_general": "The cell is strained slightly along each independent direction, its atoms are relaxed, and the elastic constants are read from the stresses, in the ground state's own method and magnetic order. The moduli are Hill's means for a dense polycrystal at 0 K. They say how a perfect crystal gives at first, and nothing of when it yields or breaks. Our DFT code, VASP or ABINIT gives the forces and stresses, and our own scripts fit the constants to them. Outside our DFT code they also relax the atoms, and they correct VASP's stress for its cutoff."}, "notes": ["Our DFT code strained the relaxed crystal, in PBE+U."], "structure": {"cell": {"a": 7.793}, "sites": [["Ce", "2a", 0, 0, 0], ["Fe", "8c", 0.25, 0.25, 0.25], ["P", "24g", 0, 0.15, 0.3519]], "relaxed_in": "PBE+U (U = 3.5 eV on Fe)", "starting_structure": "a calculated one from the Materials Project"}, "values": {"bulk_modulus_in_GPa": 154, "shear_modulus_in_GPa": 130, "Young's_modulus_in_GPa": 304}, "notes_on_the_results": {"notes": ["Elastic constants in GPa (atoms relaxed under strains of about 1%): C₁₁ = 339, C₁₂ = 62.1, C₄₄ = 124.", "A polycrystal, by Hill's mean: bulk modulus 154 GPa, shear modulus 130 GPa, Young's modulus 304 GPa, Poisson's ratio 0.17."]}, "run_times": {"this_calculation": ["Our DFT code, PBE+U relaxation in a fixed cell for the elastic constants, 2 runs (17 atoms, 10×10×10 k-mesh, 4 steps): 94 s to 5.2 min each on 16 vCPUs."]}}